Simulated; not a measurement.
{"property": "adsorption energy", "adsorbate": "Hhfac", "adsorbate_name": "hexafluoroacetylacetone (enol)", "adsorbate_formula": "C5H2F6O2", "surface": "a free monolayer of WSe₂", "series": ["Adsorption of Hhfac on layered materials, changing the material"], "definition": "The energy of the slab with one adsorbate, less those of the relaxed clean slab and the free adsorbate, so that a negative one means binding. It has no zero-point, thermal or spin–orbit term.", "method": "Plane-wave PAW DFT, with a dipole correction and Gaussian smearing of 0.01 eV, extrapolated to none. r²SCAN+rVV10 relaxed the slabs at a cutoff of 570 eV with a shifted 2×2 mesh. rev-vdW-DF2, RPBE-D3, HSE06-D3 and ωB97M-V are self-consistent single points on those structures, at 510 eV (570 for ωB97M-V). D3 is the dftd3 library's, with zero damping for RPBE and Becke–Johnson damping for HSE06. The free adsorbate is in a box, at Γ, relaxed from a conformer that the learned potential OrbMol chose. The DFT code's cutoffs are the middle of a smooth edge, and its single points have its search for lower electronic states. The slab's runs have no spin, and that with the adsorbate was tested for a magnetic state.", "slab": "The sheet has the bulk crystal's lattice, and one atom is held so that it can't drift. Its cell has 32 Se and 16 W, and one adsorbate on one side, which is 0.66 per nm².", "search": "The learned potential PET-MAD with D3 and another learned potential proposed poses from 240 starts and 48 further moves. DFT took a few steps in 10 trials, and went on to relax 4. The search was for the whole molecule, and didn't look for its reactions, whose products may lie much lower. Starts were put in contact, so a barrier may lie between the gas and a structure here.", "known_errors": "Against 9 measured energies of hydrocarbons, N₂ and CO on graphite or graphene, r²SCAN+rVV10 passed our check. It missed them by 0.01 eV on average (3% of their mean), and changes between like cases by 0.02 eV (7%). The other methods' errors in the energies were 6% in rev-vdW-DF2 and 6% in RPBE-D3. None of those adsorbates had F, so this case counts as unchecked. In 76 adsorptions of molecules on silicon and, less often, its oxide and nitride, mostly weak ones, the mean differences from our values corrected to CCSD(T) were 8% (0.05 eV) for r²SCAN+rVV10, 10% for rev-vdW-DF2, 12% for ωB97M-V, 15% for RPBE-D3 and 17% for HSE06-D3. In 70 random cases, two searches that were at least as thorough as this one differed by over 0.05 eV in five (by up to 1.2 eV, or about 50%), and in a sixth only one of them found a minimum with the molecule whole. So a lower structure is missed in a few per cent or more. In 25 cases, 1.3 to 2 times the area moved the energy by 0.02 eV on average (1%), and 0.19 at most. In 27 cases on nine crystalline faces, a slab half as thick again moved it by 0.01 eV on average (1%) and 0.08 at most, but on rutile TiO₂(110) the thickness moved it by up to 0.3 eV (12%).", "adsorption_energy_eV": {"r²SCAN+rVV10": -0.58, "rev-vdW-DF2": -0.48, "RPBE-D3": -0.49, "HSE06-D3": -0.68, "ωB97M-V": -0.65}, "agreement": "The 5 functionals agree on the sign. They span 0.20 eV, or 34% of r²SCAN+rVV10's value.", "log10_of_the_desorption_rate_per_s": {"about": "Only an estimate, which takes the binding energy for the barrier. Its prefactor of 1e16 per second is assumed, and could be off by two or three powers of ten. Each 0.1 eV of error in the energy is about another, and r²SCAN+rVV10 mostly binds too strongly, so the true rate is probably higher, and may lie outside the range. A reaction may come first.", "150 °C": {"r²SCAN+rVV10": 9, "range_over_the_functionals": [8, 10]}, "300 °C": {"r²SCAN+rVV10": 11, "range_over_the_functionals": [10, 12]}}, "in_r²SCAN+rVV10": {"geometry": {"about": "A bond here is a distance within 0.4 Å of the sum of two covalent radii, or 0.3 Å with H.", "binding": "No atom of it is within bonding distance of the surface, and it has no ordinary hydrogen bond.", "pair_that_comes_nearest_to_a_bond_ang": {"adsorbate C to surface Se": 3.42}, "height_of_its_lowest_F_over_the_outermost_Se_ang": 2.85, "its_most_changed_bonds_free_and_adsorbed_ang": {"C–F": [[1.324, 1.343], [1.345, 1.329], [1.338, 1.342], [1.338, 1.335]]}, "largest_move_in_the_slab_but_for_H_ang": {"Se": 0.01}, "shortest_distance_to_its_periodic_images_ang": 6.57}, "parts_of_the_energy_eV": {"straining_the_slab": 0.0, "straining_the_adsorbate": 0.02, "joining_the_two_in_those_shapes": -0.6}, "rVV10's_term_within_the_whole_eV": -0.45, "bader_charges_e": {"net_on_the_adsorbate's_atoms": -0.07}, "dipole_of_the_free_adsorbate_debye": 0.79, "shift_of_the_vacuum_level_on_adsorption_eV": 0.04, "structure": {"about": "In Å, from the slab's nearest atom, with z along the outward normal.", "cell_ang": [[13.2, 0.0, 0.0], [-6.6, 11.431, 0.0], [0.0, 0.0, 24.0]], "adsorbate": ["O 5.95 -1.79 3.23", "C 6.18 -0.58 3.34", "C 5.16 0.42 3.40", "C 3.87 0.00 3.41", "O 3.50 -1.25 3.33", "C 2.70 0.95 3.61", "F 3.05 2.21 3.30", "F 2.31 0.93 4.89", "F 1.65 0.61 2.86", "C 7.64 -0.13 3.50", "F 8.48 -1.00 2.95", "F 7.86 1.08 2.97", "F 7.93 -0.06 4.82", "H 5.40 1.47 3.47", "H 4.36 -1.78 3.26"], "nearest_atoms_of_the_slab": ["Se 0.00 0.00 0.00", "Se 3.30 0.00 -0.01", "Se 6.60 0.00 -0.01", "Se 9.91 0.00 0.00", "Se 4.95 -2.86 0.00", "Se 8.25 2.86 0.00", "Se 8.25 -2.86 0.01", "Se 1.65 2.86 0.00", "Se 4.95 2.86 0.01", "Se 1.65 -2.86 0.00"]}}, "orbital_levels_from_the_vacuum_eV": {"about": "A thin slab's edges differ from a thick crystal's, and may be those of either face. An empty level within 1.2 eV of the vacuum is left out.", "r²SCAN+rVV10": {"clean_slab_over_the_whole_zone": {"highest_filled": -5.35, "lowest_empty": -3.65}, "free_adsorbate": {"highest_filled": -7.6, "lowest_empty": -3.84}, "clean_slab_on_the_mesh": {"highest_filled": -5.4, "lowest_empty": -3.58}, "with_the_adsorbate_on_the_mesh": {"highest_filled": -5.44, "lowest_empty": -3.88, "shares_of_those_on_the_adsorbate": [0.0, 0.95]}}, "HSE06": {"clean_slab_over_the_whole_zone": {"highest_filled": -5.48, "lowest_empty": -3.44}, "free_adsorbate": {"highest_filled": -8.16, "lowest_empty": -3.49}, "clean_slab_on_the_mesh": {"highest_filled": -5.54, "lowest_empty": -3.36}, "with_the_adsorbate_on_the_mesh": {"highest_filled": -5.58, "lowest_empty": -3.52, "shares_of_those_on_the_adsorbate": [0.0, 0.94]}}}, "runs_below": "They are those on the slab with its adsorbate, and any that ran out of memory. The references' had like inputs, and are left out with their warnings. The first steps were stopped after six on purpose, which the DFT code can call a failure.", "run_times": ["relaxations with a learned potential, and not DFT (63 atoms): 36 s on one shared H100.", "search for poses with the learned potential PET-MAD-S 1.6.0 and D3 (63 atoms): 744 s on 16 vCPUs (AMD EPYC).", "r²SCAN+rVV10 first steps from several poses in the DFT code, 3 runs (63 atoms): 470 to 868 s each on 8 vCPUs (AMD EPYC).", "r²SCAN+rVV10 relaxation, 4 runs (63 atoms): 681 to 1,623 s each on 8 vCPUs (Intel Xeon).", "r²SCAN+rVV10 single point, 2 runs (63 atoms): 421 to 767 s each on 16 vCPUs (AMD EPYC).", "rev-vdW-DF2 and RPBE single points (63 atoms): 116 s on 8 vCPUs (AMD EPYC).", "run in the DFT code that needed more memory, 2 runs: 855 to 974 s each on 8 vCPUs (AMD EPYC, Intel Xeon).", "HSE06 single point (63 atoms): 579 s on 16 vCPUs (AMD EPYC).", "ωB97M-V single point (63 atoms): 5,098 s on 16 vCPUs (Intel Xeon)."]}